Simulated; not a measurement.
{"formula": "Sc4CuAuC2", "space_group": "P-6m2", "property": "magnetic ground state among collinear orders", "method": {"name": "r²SCAN", "program": "dft", "known_error": "On metals with no moment on V to Ni or in an f shell in our tests, it told rightly whether a magnet has a net moment or is an antiferromagnet in 4 of 7, gave moments to 7 of 18 that have no magnetic order, and made weak magnets' moments several times too large. Its competing phases and elements may have used any of our builds. Put on one zero, their energies agreed within 0.13 meV per atom in nine of ten, but about one magnetic run in fifty ended in another state."}, "notes": ["The moments are spins alone, and a site's is that within a sphere whose radius is about 0.4 of its atom's shortest bond.", "A label such as Sc1 counts that element's sites, in the structure's order.", "The values with spin–orbit coupling rest on a further run, with no atom moved and the spins started along c. All the others leave it out.", "The polarisation is averaged over about 0.1 eV."], "caution": "Some of these results are doubtful; see the notes after them.", "values": {"magnetic_order": "ferromagnetic", "kind_of_order_is_decided_in_this_method": false, "net_moment_μB_per_formula_unit": 0.91, "magnetisation_T": 0.082, "site_moments_μB": {"Sc1": 0.07, "Sc2": 0.09, "Cu": 0.04}, "spin_polarisation_at_fermi_level_percent": 21, "with_spin_orbit": {"net_spin_moment_μB_per_formula_unit": 0.92}, "without_it_on_the_same_k_points": {"net_spin_moment_μB_per_formula_unit": 1.0}, "list_of_orders": [{"order": "parallel spins", "energy_meV_per_magnetic_atom": 0}, {"order": "no moments", "energy_meV_per_magnetic_atom": 3.4}]}, "structure": {"cell": {"a": 3.393, "c": 13.067}, "sites": [["Sc", "2g", 0, 0, 0.3352], ["Sc", "2h", "1/3", "2/3", 0.1511], ["Cu", "1a", 0, 0, 0], ["Au", "1d", "1/3", "2/3", 0.5], ["C", "2i", "2/3", "1/3", 0.2461]], "relaxed_in": "r²SCAN", "starting_structure": "a calculated one from the Open Quantum Materials Database"}, "ground_state": {"method": "r²SCAN", "program": "dft", "energy_above_hull_meV_per_atom": 112}, "notes_on_the_results": {"notes": ["By their coarse meshes of k-points, the list's energies can be several meV off.", "The magnetic order is undecided, since the lowest states are too close to rank with confidence. One of them has no moments, and the values are for another. DFT often gives a metal weak moments that the real one lacks, so this one's may not be real.", "This is the lowest state found from seven collinear starts. The list's distances and energies, per Sc, are from rougher runs with fewer k-points, on the structure relaxed from parallel spins. With the two compared states relaxed and with the full k-points, the best other state lies 2.3 meV per Sc higher."]}}